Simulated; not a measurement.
{"formula": "Sc0.733Y0.267S", "space_group": "Fm-3m", "property": "random alloy", "of": {"alloy": "Sc1-xYxS", "x": 0.267}, "method": {"name": "r²SCAN on a special quasirandom cell of 60 atoms, at 0 K and without the entropy of mixing", "program": "The DFT code, and icet 4.0 for the arrangement", "known_error": "We have no test on such alloys, and in our tests on eight alloys of two metals, the mixing energy missed the measured or fitted one by 17 meV per atom on average, and by 48 in Cu–Au."}, "notes": ["Neither end member was found to have moments, and the cell was calculated without spin.", "The distances are means over each shared site's 6 nearest atoms.", "The formation energy is relative to hcp Sc (ferromagnetic in r²SCAN, unlike the real metal; the moments lower that metal by about 40 meV per Sc atom), hcp Y (ferromagnetic in r²SCAN, unlike the real metal; the moments lower that metal by about 40 meV per Y atom) and orthorhombic S₈."], "values": {"mixing_energy_meV_per_atom": 18.7, "interaction_parameter_eV_per_shared_site": 0.191, "formation_energy_eV_per_atom": -2.13, "density_g_per_cm3": 3.95, "volume_Å3_per_atom": 18.63, "volume_above_vegards_law_percent": 0.5, "mean_nearest_neighbour_distances_Å": {"Sc–S": 2.63, "Y–S": 2.71}}, "structure": {"cell": {"a": 5.302}, "sites": [[{"Sc": 0.733, "Y": 0.267}, "4a", 0, 0, 0], ["S", "4b", 0.5, 0.5, 0.5]], "relaxed_in": "r²SCAN", "starting_structure": "one between the relaxed ScS and YS, both begun in the structure of ScS, which is a calculated one from the Materials Project"}, "ground_state": {"method": "r²SCAN", "program": "dft", "energy_above_hull_meV_per_atom": 30}, "notes_on_the_results": {"notes": ["Among measured and predicted phases the hull is of ScS (P6_3/mmc) and YS (Fm-3m), and lies 11 meV per atom below the end members in this structure, from which the mixing energy is taken.", "The mixing energy takes the end members on the cell's own k-points, and would be 18.3 meV per atom with them on their usual meshes. In our tests on small cells of metals, the k-points left errors of up to 4 meV per atom in the mixing energy.", "The structure is the supercell's average, in ScS's symmetry, and the atoms lie up to 0.13 Å from its sites. A learned potential took the relaxation's first steps, and DFT finished it."]}, "run_times": {"this_property": ["r²SCAN single point, 4 runs (2 atoms): from 3 s (12×12×12 k-mesh, spin-polarised, light settings) to 4 s (6×6×6 k-mesh, spin-polarised) on 4 vCPUs (AMD EPYC), summing to 13 s.", "r²SCAN relaxation, 2 runs (2 atoms, 4 steps): 4 s (14×14×14 k-mesh) and 5 s (18×18×18 k-mesh) on 4 vCPUs (AMD EPYC).", "r²SCAN single point with band energies (2 atoms, 11×11×11 k-mesh, bands at 199 k-points): 4 s on 4 vCPUs (AMD EPYC).", "The learned potential PET-MAD, first guess at the structure, which DFT may not use (2 atoms): 15 s on 4 vCPUs (AMD EPYC).", "r²SCAN single point, 6 runs (2 atoms): from 4 s (11×11×11 k-mesh, light settings) to 17 s (2,880 k-points) on 4 vCPUs (AMD EPYC), summing to 48 s.", "r²SCAN single point (60 atoms, 96 k-points): 2.4 min on 16 vCPUs (AMD EPYC).", "r²SCAN relaxation, 2 runs (2 atoms, 4 steps): 8 s (13×13×13 k-mesh) and 9 s (17×17×17 k-mesh) on 4 vCPUs (AMD EPYC).", "r²SCAN relaxation (60 atoms, 48 k-points, 4 steps): 1.9 min on 16 vCPUs (AMD EPYC).", "r²SCAN single point with band energies (2 atoms, 1,024 k-points, bands at 177 k-points): 5 s on 4 vCPUs (AMD EPYC).", "The learned potential PET-MAD, relaxations of the shaken end members, with the choice of their supercell (60 atoms): 42 s on 4 vCPUs (AMD EPYC).", "icet and the learned potential PET-MAD, search for a special quasirandom structure, and its relaxation to start DFT from (60 atoms): 38 s on 4 vCPUs (AMD EPYC).", "Together these used 83 vCPU-minutes.", "Its runs, timed or not, include those on its pure end members."]}}